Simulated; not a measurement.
{"formula": "RbSmO2", "space_group": "R-3m", "property": "Bader charges", "method": {"name": "r²SCAN, with Bader's analysis of the density", "program": "our DFT code", "known_error": "In our tests on ten compounds of lanthanides with 4f in the core, our DFT code's charge on the lanthanide was 0.03 to 0.08 e higher than VASP's, and no other element's differed by more."}, "notes": ["A Bader charge is not an oxidation state: in a salt it's usually smaller, and in an alloy it also counts how the atoms share the space.", "Our own script averages the atoms' charges, and gives any maximum of the density on a bond between two like atoms of a non-metal or metalloid to those atoms.", "The remaining notes are on the crystal's structure and ground state.", "Sm is calculated as trivalent, with its 4f electrons held in the core, so their moment and levels are left out. Its PAW file is pslibrary's, regenerated with an added f projector that was set by agreement with VASP.", "Sm's empty 4f level may really lie below the conduction band, and narrow the gap.", "The gap in r²SCAN is usually too narrow, unless a real 4f level lies inside it."], "values": {"mean_charges_e": {"Rb": 0.8, "Sm": 2.11, "O": -1.46}, "mean_basin_volumes_Å3": {"Rb": 23.9, "Sm": 16.0, "O": 16.4}}, "structure": {"cell": {"a": 3.582, "c": 19.619}, "sites": [["Rb", "3a", 0, 0, 0], ["Sm", "3b", 0, 0, 0.5], ["O", "6c", 0, 0, 0.2267]], "relaxed_in": "r²SCAN", "starting_structure": "a measured one from the Crystallography Open Database"}, "ground_state": {"method": "r²SCAN", "program": "our DFT code", "energy_above_hull_meV_per_atom": 0, "magnetic_order_without_4f_moments": "none"}, "run_times": {"this_property": ["Our DFT code, r²SCAN single point with Bader charges (4 atoms, 578 k-points): 5 s on 4 vCPUs (AMD EPYC)."]}}